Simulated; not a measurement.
{"defect": "a dangling bond on N, backed by three Ga", "passivant": "Se in place of the N", "place": "1.0 Å into the Al₀.₂₅Ga₀.₇₅N from interface 2, the N face, (000-1), of Al₀.₂₅Ga₀.₇₅N under Si₃N₄", "stack": "Si₃N₄ on the polar faces of Al₀.₂₅Ga₀.₇₅N", "series": ["one dangling bond's passivants (at H174, a dangling bond on N, backed by three Ga) in a stack of Si₃N₄ on the polar faces of Al₀.₂₅Ga₀.₇₅N, by the passivant", "Se in place of the N on the dangling bonds in a stack of Si₃N₄ on the polar faces of Al₀.₂₅Ga₀.₇₅N", "Se in place of the X (X is the site's own atom), at the dangling bond that H174 leaves in a stack of Si₃N₄ on the polar faces of Al₀.₂₅Ga₀.₇₅N, and in stacks of the same bonding, by the channel's share of Al"], "model": "The clean cell has 292 atoms and is 11.5 × 11.5 Å in the plane. It repeats 12 Å of Al₀.₂₅Ga₀.₇₅N and 11 Å of amorphous Si₃N₄, with no vacuum. In the plane the Al₀.₂₅Ga₀.₇₅N has r²SCAN's lattice constant of GaN (a = 3.184 Å). About a quarter of each plane's cations are Al, at random, but its band edges are an ordered alloy's. The film is one small network of about 3.0 g/cm³, which stands in for the glass. 10% of its atoms are H, which its band edges and permittivity leave out. Interface 1 has ten Ga–N and three Al–N bonds to the film. Interface 2 has seven N–Si bonds to the film, with three threefold N atoms left unbonded to it. Both faces' bonding was chosen by counting electrons, to fill every bond and to offset the crystal's polarisation. In r²SCAN the highest filled level, which lies mostly on N in the film, is 0.5 eV over the channel's valence edge. The cell has one twofold N atom, five fourfold N atoms and one fivefold Si atom. The cell has the bonds of a model of Si₃N₄ on the polar faces of GaN. That is one of 48 networks that were annealed by switching bonds under a model of springs, with 21 H atoms on chosen sorts of site. The learned potential PET-MAD relaxed the lowest, and r²SCAN chose among eight for a low energy, a clean gap, a small field in the channel and a usual density. The cell was aged until 47 anneals and pushes with PET-MAD proposed nothing that r²SCAN put 0.01 eV lower. r²SCAN then relaxed its atoms and its period. A real interface has many local structures, and this is only one.", "method": "Plane-wave PAW DFT in our DFT code, with waves that fade out about a cutoff of 510 eV and end at 561, the one k-point (¼, ¼, ¼) and 0.01 eV of Gaussian smearing. The meta-GGA r²SCAN and the screened hybrid HSE06 each relaxed all the atoms, at a fixed lattice. The learned potential PET-MAD, which knows no charge, relaxed 12 starts of the bare defect and 17 with the passivant, and proposed their forms. Rough neutral single points, and then the relaxed states' orbitals, suggested which charges could be stable with the Fermi level between about 0.0 and 4.9 eV on HSE06's scale below. No charge past ±4 was tried, nor past ±2 in a cell that differs from the clean one only by an O atom or an added H. r²SCAN relaxed the likeliest forms, and any that were built by rule, with the charge +1, 0 or −1 when bare and +4, +3, +2, +1 or 0 with the passivant. HSE06 relaxed the lowest of them, and further starts. Each charge's lowest state was then solved again with a free spin and a search for lower electronic states. A charge counts only if it stays at the defect, and its periodic images are removed by this study's own solution of Komsa and Pasquarello's model for layered dielectrics. The single points are only of the charges that HSE06 holds. So small a cell can't show a shallow level. A layer's band edges are calculated apart, in the same functional on a k-mesh, and lined up by the potential at its inner atoms. They are the bulk material's, and lack a thin layer's confinement, though a monolayer's are those of the lone sheet. A crystal's have r²SCAN's shift from spin–orbit coupling, which nothing else has, and a glass's lie in the tails of its bands. No energy has vibrations or temperature.", "known_errors": "Against 10 measured activation energies of H₂'s reaction with dangling bonds and of the H's loss, with zero-point terms, HSE06 was 0.35 eV off on average (16% of their size). That missed our marks, but beat predicting no change between like cases. The others' mean misses were: HISS 0.36 eV (17%), r²SCAN 0.39 eV (18%). At the Si and Ge of a channel, its barriers counted from H₂ in the gas were on average 0.33 eV too low (21%), and its energies to free an H atom 0.48 eV too high (18%). Some of the measured barriers count from H₂ dissolved in the oxide, which could move that first error by 0.1 eV (6%) either way. Those are all in Si, SiGe, SiC or SiO₂, and no other material's, passivant's or step's energy was checked. r²SCAN's anharmonic X–H stretches were on average 2.6% from 12 measured ones, some of them on free surfaces. That failed our check, as it did no better between like cases than predicting no change. Against 10 measured levels of dangling bonds at Si and SiC under SiO₂, HSE06 was 0.58 eV off on average (28% of the gap). That failed our check, as it did no better between like cases than predicting no change. On Si its +1/0 levels were on average 0.31 eV too low (28%), and its 0/−1 levels 0.13 eV too high (12%). On SiC those of a C adatom over a second-layer C, which may not be the measured centre, were 2.01 eV too high (62%). On the hollow site, which was tried afterwards, its +1/0 level was 0.43 eV too low (13%), and its 0/−1 level 0.92 eV too high (28%). Against 46 measured levels of main-group defects in bulk crystals, placed in the middle of such stacks' channels, HSE06 gave a value for 43, and was 0.13 eV off on average (7% of the gap). That missed our marks, but beat predicting no change between like cases. Against 24 measured levels of transition metals placed likewise, HSE06 was 0.18 eV off on average (13% of the gap). That passed our check. Against 9 measured levels in insulators, which are less surely assigned, HSE06 gave a value for 7, and was 0.54 eV off on average (8% of the insulator's calculated gap), mostly too low. That missed our marks, but beat predicting no change between like cases. Against 36 measured valence offsets at insulators, HSE06 was 0.73 eV off on average (36% of their size), mostly too low. That missed our marks, but beat predicting no change between like cases. HSE06's isotropic hyperfine couplings were a median of 22% from 9 measured ones. That missed our marks, but beat predicting no change between like cases. This stack's HSE06 barrier for holes from Al₀.₂₅Ga₀.₇₅N into amorphous Si₃N₄, at its (0001) face, is 0.83 eV (19% of the latter layer's calculated gap) under one laboratory's measurement. This stack's HSE06 barrier for electrons from Al₀.₂₅Ga₀.₇₅N into amorphous Si₃N₄, at its (0001) face, is 0.70 eV (94%) over one laboratory's measurement. At the nitride's K centre (a dangling bond on Si with three N behind it), HSE06 had the neutral's spin on that Si, as measured, at 6 of 6 sites, and the measured negative U at 2 of 6 sites (with no value at 1). The mean of its two levels was 1.22 eV too low (27% of the gap). This is no independent check. A 4×4 k-mesh moved r²SCAN's formation energies of seven defects by up to 0.03 eV (about 1%) in a stack on Si that is 12 Å wide, and a Si vacancy's by 0.18 eV (about 5%) in one of 11 Å. The search for forms had one round unless the method says two, and it can miss a lower one, above all in a glass. After one round, a harder search put some charge over 0.1 eV lower in r²SCAN in 18 of 70 random defects, by 0.55 eV on average (19% of those formation energies) and up to 1.3. After two, a third round did so in 8 of 50 others, by 0.47 eV on average (23% of those formation energies) and up to 1.0. A state with fewer than two unpaired electrons had our DFT code's light search for lower electronic states, and its standard one lowered none of 180 such states. In 139 defects, VASP's r²SCAN levels on the same structures differed by 0.02 eV on average (0.8% of the first layer's HSE06 gap). In 73 cases drawn at random, a wider search from another seed found a passivated form over 0.1 eV lower in r²SCAN for 21, by up to 3.44 eV (74% of its binding energy). In 69 cases, VASP's r²SCAN binding energy on the same structures differed by 0.03 eV on average (0.5%).", "notes": ["In HSE06 the valence band of amorphous Si₃N₄ reaches into the gap of Al₀.₂₅Ga₀.₇₅N, to 0.48 eV, so a level or a Fermi level under that lies in that band."], "conventions": "Edges, levels and orbitals count from each functional's own valence edge of Al₀.₂₅Ga₀.₇₅N, where that layer comes nearest to the bare defect. A built-in field makes that edge vary with depth, which moves any energy that changes the charge. A binding energy is what it takes to remove the passivant, and a reaction energy is negative where passivation gives energy off. A solid element has its r²SCAN structure, a dense k-mesh, and no spin unless it's Cr, Mn, Fe, Co or Ni. An energy at an edge or at mid-gap has the Fermi level there in Al₀.₂₅Ga₀.₇₅N, and each defect in its lowest held charge. Atoms keep their numbers in the clean stack, added ones follow those, and z runs across the layers. Each near atom is at its periodic image nearest the defect, so a bond may cross the cell's edge. An IAO charge is an atom's charge in our DFT code's intrinsic atomic orbitals.", "band_edges_eV": {"HSE06": {"Al₀.₂₅Ga₀.₇₅N": {"valence": 0.0, "conduction": 3.72}, "amorphous Si₃N₄": {"valence": 0.48, "conduction": 4.92}}, "HISS": {"Al₀.₂₅Ga₀.₇₅N": {"valence": 0.0, "conduction": 4.6}, "amorphous Si₃N₄": {"valence": 0.43, "conduction": 5.71}}, "TASK": {"Al₀.₂₅Ga₀.₇₅N": {"valence": 0.0, "conduction": 3.68}, "amorphous Si₃N₄": {"valence": 0.56, "conduction": 5.07}}, "r²SCAN": {"Al₀.₂₅Ga₀.₇₅N": {"valence": 0.0, "conduction": 2.9}, "amorphous Si₃N₄": {"valence": 0.56, "conduction": 4.12}}, "G₀W₀ from HSE06, in the bulk crystal, on HSE06's scale, with no like correction to the defect's levels": {"known_error": "G₀W₀'s edges aren't shown to be better than the hybrids'. It has no vertex terms or vibrations, its gap of Si is 1.41 eV, or 26% over the 1.12 measured at room temperature, and a start from r²SCAN made seven crystals' gaps 6 to 15% narrower.", "Al₀.₂₅Ga₀.₇₅N": {"valence": -0.83, "conduction": 3.66}}}, "reaction_energy_at_mid-gap_eV": {"exchanging atoms with trigonal Se and N₂ molecules": {"HSE06": -0.5, "HISS": -0.57, "r²SCAN": -0.15}}, "effect on the gap of Al₀.₂₅Ga₀.₇₅N": {"bare, it has a deep level in the gap; with the passivant, it has a deep level in the gap": ["HSE06", "HISS", "TASK", "r²SCAN"]}, "lowest_held_charges_as_the_Fermi_level_rises_through_that_gap": {"bare": {"HSE06": ["0", "−1"], "HISS": ["0", "−1"], "TASK": ["0", "−1"], "r²SCAN": ["0", "−1"]}, "passivated": {"HSE06": ["+2", "+1", "0"], "HISS": ["+2", "+1", "0"], "TASK": ["+2", "+1", "0"], "r²SCAN": ["+2", "+1", "0"]}}, "charge_transition_levels_eV": {"bare": {"0/−1": {"HSE06": 1.59, "HISS": 2.01, "TASK": 1.12, "r²SCAN": 1.13}}, "passivated": {"+2/+1": {"HSE06": 1.05, "HISS": 1.31, "TASK": 0.48, "r²SCAN": 0.4}, "+1/0": {"HSE06": 1.26, "HISS": 1.6, "TASK": 0.79, "r²SCAN": 0.78}}}, "agreement_of_the_functionals": {"all_give_the_reaction_with_the_elements_one_sign": true}, "bare_at_mid-gap_in_HSE06": [{"charge": "−1", "net_spin_moment_mu_B": 0, "atoms": [{"atom": "N13", "bonds_angstrom": {"Ga26": 1.843, "Ga27": 1.845, "Ga29": 1.855}, "bond_angles_degrees": [112.0, 114.2, 116.3], "iao_charge": -0.93, "iao_charge_in_the_clean_stack": -0.83}], "largest_move_of_a_host_atom_angstrom": {"within 5 Å": 0.16, "beyond": 0.1}, "localised_orbitals": [{"eV": 1.18, "spin": "both", "filling": 1.0, "share_on_the_near_atoms": 0.87, "largest_shares": {"N13": 0.51, "N173": 0.13}}], "included_correction_for_periodic_images_eV": 0.11}], "passivated_in_HSE06": [{"charge": "+2", "net_spin_moment_mu_B": 0, "atoms": [{"atom": "Se293", "bonds_angstrom": {"N173": 1.893, "Ga27": 2.361, "Ga29": 2.434, "Ga26": 2.747}, "bond_angles_degrees": [91.4, 93.0, 101.2, 105.9, 106.5, 150.4], "iao_charge": 0.36}], "new_bonds_angstrom": {"Ga26–Se293": 2.75, "Ga27–Se293": 2.36, "Ga29–Se293": 2.43, "N173–Se293": 1.89}, "largest_move_of_a_host_atom_angstrom": {"within 5 Å": 0.4, "beyond": 0.11}, "localised_orbitals": [{"eV": 2.26, "spin": "both", "filling": 0.0, "share_on_the_near_atoms": 0.77, "largest_shares": {"Se293": 0.25, "N173": 0.2, "Ga26": 0.16, "N41": 0.06}}], "included_correction_for_periodic_images_eV": 0.42}, {"charge": "+1", "net_spin_moment_mu_B": 1, "atoms": [{"atom": "Se293", "bonds_angstrom": {"Ga27": 2.32, "Ga29": 2.38, "Ga26": 2.407}, "bond_angles_degrees": [95.9, 96.3, 100.4], "iao_charge": 0.03}, {"atom": "N173", "bonds_angstrom": {"Si230": 1.766, "Si204": 1.778}, "bond_angles_degrees": [135.6], "iao_charge": -0.91, "iao_charge_in_the_clean_stack": -1.19}], "new_bonds_angstrom": {"Ga26–Se293": 2.41, "Ga27–Se293": 2.32, "Ga29–Se293": 2.38}, "largest_move_of_a_host_atom_angstrom": {"within 5 Å": 0.25, "beyond": 0.06}, "hirshfeld_spins": {"N173": 0.55, "Se293": 0.17}, "hyperfine_couplings_MHz": [{"atom": "Se293", "isotope": "Se-77", "isotropic": 765.7, "principal_values": [686.3, 693.0, 917.8]}, {"atom": "Ga26", "isotope": "Ga-69", "isotropic": 87.7, "principal_values": [66.2, 66.4, 130.4]}, {"atom": "N173", "isotope": "N-14", "isotropic": 49.7, "principal_values": [18.9, 19.9, 110.4]}, {"atom": "Si230", "isotope": "Si-29", "isotropic": 23.8, "principal_values": [22.2, 24.3, 25.1]}], "localised_orbitals": [{"eV": 1.86, "spin": "down", "filling": 0.0, "share_on_the_near_atoms": 0.79, "largest_shares": {"N173": 0.48, "Se293": 0.16}}], "included_correction_for_periodic_images_eV": 0.09}, {"charge": "0", "net_spin_moment_mu_B": 0, "atoms": [{"atom": "Se293", "bonds_angstrom": {"Ga27": 2.299, "Ga26": 2.32, "Ga29": 2.357}, "bond_angles_degrees": [97.6, 98.0, 99.8], "iao_charge": -0.02}], "new_bonds_angstrom": {"Ga26–Se293": 2.32, "Ga27–Se293": 2.3, "Ga29–Se293": 2.36}, "largest_move_of_a_host_atom_angstrom": {"within 5 Å": 0.31, "beyond": 0.17}, "included_correction_for_periodic_images_eV": 0.0, "near_atoms_angstrom": {"Se293": [0.0, 0.0, 0.0], "Ga27": [-1.36, 1.38, 1.23], "Ga26": [-0.4, -1.97, 1.16], "Ga29": [2.08, 0.51, 0.98], "N173": [0.52, 1.77, -2.1], "N246": [1.73, -1.15, -1.97], "Si230": [0.87, 0.27, -2.82], "H163": [-3.0, 0.74, -0.42], "H168": [-2.44, -1.04, -1.71], "H161": [-0.93, 2.99, -0.33], "N11": [-3.06, 0.69, 0.59], "N10": [1.0, -3.01, 0.33], "N8": [-2.15, -2.39, 0.44], "N14": [-0.75, 3.11, 0.65], "Si219": [1.09, -2.75, -1.45], "H162": [2.31, 2.33, -0.54], "N15": [2.39, 2.35, 0.48]}}], "charges_tried_and_not_held_with_the_passivant": {"r²SCAN": {"+4": "a hole lay in the stack's own filled states, wholly or in part", "+3": "a hole lay in the stack's own filled states, wholly or in part"}}, "run_times": ["r²SCAN relaxation in our DFT code, 6 runs (291 to 292 atoms): 58 to 225 s each on 16 vCPUs (AMD EPYC).", "search of the defect's forms with the learned potential PET-MAD, 2 runs (291 atoms): 196 to 415 s each on 16 vCPUs (AMD EPYC, Intel Xeon).", "r²SCAN single point with a search for lower states in our DFT code, 3 runs (291 to 292 atoms): 117 to 174 s each on 16 vCPUs (AMD EPYC).", "r²SCAN rough single points on the proposed forms in our DFT code, 3 runs (291 atoms): 75 to 181 s each on 16 vCPUs (AMD EPYC, Intel Xeon).", "HSE06 relaxation in our DFT code (292 atoms): 342 s on 16 vCPUs (AMD EPYC).", "HSE06 single point with a search for lower states in our DFT code, 4 runs (291 to 292 atoms): 35 to 147 s each on one H200.", "HSE06 relaxation in our DFT code, 3 runs (291 atoms): 16 to 37 s each on one H200.", "HISS single point with a search for lower states in our DFT code, 3 runs (291 to 292 atoms): 56 to 61 s each on one H200.", "TASK single point with a search for lower states in our DFT code, 3 runs (291 to 292 atoms): 129 to 271 s each on 16 vCPUs (AMD EPYC).", "r²SCAN relaxation in our DFT code, 8 runs (291 atoms): 13 to 24 s each on one H100.", "r²SCAN single point with a search for lower states in our DFT code, 3 runs (291 atoms): 13 to 16 s each on one H100.", "HSE06 relaxation in our DFT code, 3 runs (291 atoms): 19 to 27 s each on one H100.", "HSE06 single point with a search for lower states in our DFT code, 3 runs (291 atoms): 40 to 46 s each on one H100.", "HISS single point with a search for lower states in our DFT code, 3 runs (291 atoms): 56 to 62 s each on one H100.", "TASK single point with a search for lower states in our DFT code, 3 runs (291 atoms): 13 to 16 s each on one H100."]}